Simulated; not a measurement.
{"formula": "AgCuV2O6", "space_group": "C2/c", "property": "refractive index and optical absorption", "method": {"name": "r²SCAN by independent particles, moved to HSE06's gap, without excitons, local fields, phonons or spin–orbit coupling", "program": "dft", "known_error": "In our tests on 54 crystals with direct gaps over 1.2 eV, it missed the refractive index measured below the gap by 3% on average, while Abbe numbers were about a quarter too high, and absorption near the edge was often only half the measured."}, "notes": ["The onsets share the error of HSE06's gap. In our tests on nine compounds of Cu with an early transition metal, HSE06 was usually too wide, by 0.3 eV on average, and in two such oxides of Ag it was within 0.25.", "Coordinates of k are in the reciprocal axes of the conventional cell.", "The remaining notes are on the crystal's structure and ground state.", "r²SCAN binds monovalent Cu in oxides too weakly against divalent Cu and the metal, by about 0.1 eV for each Cu atom in our test against measurement. So it makes Cu₂O unstable against CuO and Cu, though the real one is stable.", "r²SCAN puts Cu's and Ag's filled d levels too high, so such a compound's gap is typically 0.8 to 1.5 eV too narrow, and can close."], "caution": "Some of these results are doubtful; see the notes after them.", "values": {"refractive_index_at_long_wavelengths": 2.48, "electronic_permittivity": 6.13, "refractive_index_at_589_nm": 3.15, "refractive_index_at_589_nm_by_polarisation": {"at 17° from c": 2.64, "along b": 3.19, "at 39° from a": 3.56}, "birefringence_at_long_wavelengths": 0.414, "birefringence_at_589_nm": 0.913, "abbe_number": null, "onset_of_direct_absorption_at_1_per_μm_eV": 2.05, "onset_above_band_gap_eV": 0.04, "onset_of_direct_absorption_at_10_per_μm_eV": 2.22, "direct_absorption_at_589_nm_per_μm": 2.9, "efficiency_of_an_ideal_solar_cell_0.5_μm_thick_by_direct_absorption_percent": 21.4}, "structure": {"cell": {"a": 10.315, "b": 9.993, "c": 5.7, "beta": 111.83}, "sites": [["Ag", "4e", 0, 0.0902, 0.25], ["Cu", "4e", 0, 0.7768, 0.25], ["V", "8f", 0.1795, 0.4131, 0.2035], ["O", "8f", 0.1122, 0.2629, 0.0914], ["O", "8f", 0.1458, 0.0963, 0.6837], ["O", "8f", 0.1321, 0.4619, 0.4626]], "relaxed_in": "r²SCAN", "starting_structure": "a calculated one from the Alexandria database"}, "ground_state": {"method": "r²SCAN", "program": "dft", "energy_above_hull_meV_per_atom": 23, "magnetic_order": "none"}, "notes_on_the_results": {"notes": ["Every transition is moved up by 0.94 eV, which makes the least direct gap 2.01 eV, as in HSE06. That is also its band gap, to within 0.02 eV.", "The transition across r²SCAN's least direct gap, at a point near k = (0.89, 0, −0.23), is weak: its Kane energy 2|p|²/m is 0.03 eV, as a mean over polarisations. No transition at that point up to 3.0 eV higher has a mean Kane energy of 1 eV.", "Some polarisation reaches 1 per μm at 2.01 eV, and at 2.17 eV all of them do, a spread of 0.16 eV. The first polarisation lies along b and the last at 4° from c, 90° apart.", "Up to 9 eV, the mean ε₂, smoothed by 0.1 eV, has 5 peaks, of which the lowest in energy and the most prominent are 6.1 at 3.0 eV, 6.4 at 3.7 eV, 5.5 at 5.4 eV and 4.6 at 8.5 eV.", "Light of 589 nm lies above the direct gap, so the index there is the real part of a complex one, which we haven't tested and which can change fast with the wavelength. The mean index rises by 0.0088 from 656 to 486 nm, for an Abbe number of 245.7, which doesn't count, since the crystal absorbs at or near those wavelengths.", "Sunlight (AM1.5G) offers 14.5 mA/cm² above the band gap of 2.00 eV, of which a film 500 nm thick on a mirror, with no reflection at its front, absorbs 13.7. With only the radiative loss of a perfect absorber with that gap, a film's efficiency would be 21.4%."]}, "run_times": {"this_property": ["HSE06 single point with band energies (20 atoms, 75 k-points, bands at 8 k-points): 50 s on 16 vCPUs (AMD EPYC).", "r²SCAN single point with independent-particle optics (20 atoms, 75 k-points, 180 bands, k·p interpolation between the k-points): 1.7 min on 4 vCPUs (AMD EPYC).", "r²SCAN single point with independent-particle optics (20 atoms, 75 k-points, 1 k-point for the optics, 46 empty bands): 34 s on 4 vCPUs (AMD EPYC).", "Together these used 22 vCPU-minutes."]}}